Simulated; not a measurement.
{"formula": "Fe4TeSe3", "space_group": "Amm2", "property": "relaxed structure and formation energy", "method": {"name": "r²SCAN+rVV10", "program": "dft", "known_error": "On layered crystals in our tests, it missed measured formation enthalpies by 0.08 eV per atom and volumes by 1.9% on average. Its competing phases and elements may have used any of our builds. Put on one zero, their energies agreed within 0.13 meV per atom in nine of ten, but about one magnetic run in fifty ended in another state."}, "notes": ["The values with spin–orbit coupling rest on a further run, with no atom moved and the spins started along c. All the others leave it out.", "The hull is built from a list of measured and predicted phases of these elements, in the same method. Most of those were relaxed by a learned potential and then loosely by DFT, which in a few left the potential's cell as it was.", "In our tests the cohesive energies of 22 transition metals missed by 0.4 eV per atom on average, and a compound carries its elements' errors in proportion.", "A label such as Fe1 counts that element's sites, in the structure's order.", "Our list of phases has no other structure of this formula, so none was compared.", "Its gap is called direct or indirect in the zone of the magnetic cell, which is twice as large as the crystal's primitive cell and folds its bands.", "In square sheets of Fe in tetrahedra, r²SCAN gives moments that are too large, and often a gap. Real crystals with such sheets are mostly metals, with smaller moments or, as in FeSe and LiFeAs, no magnetic order.", "r²SCAN+rVV10 can choose the wrong magnetic order, or give one to a crystal that really has none."], "caution": "Some of these results are doubtful; see the notes after them.", "values": {"formation_energy_eV_per_atom": -0.309, "energy_above_hull_meV_per_atom": 3, "cohesive_energy_eV_per_atom": 4.1, "band_gap_eV": 0.59, "gap_is_direct": false, "least_direct_gap_eV": 0.61, "density_g_per_cm3": 5.5, "volume_Å3_per_atom": 22.19, "magnetic_order": "antiferromagnetic", "kind_of_order_is_decided_in_this_method": true, "net_moment_μB_per_formula_unit": 0.0, "formation_energy_with_spin_orbit_eV_per_atom": -0.306, "band_gap_with_spin_orbit_eV": 0.58, "dimensions_of_bonding": 2, "is_polar": true, "nearest_neighbours_Å": {"Fe–Se": 2.42, "Fe–Te": 2.6}, "neighbours": {"Fe1": "4 Se (2 at 2.43 and 2 at 2.44 Å) and 4 Fe at 2.77 Å [FeSe₄ tetrahedron]", "Fe2": "2 Se at 2.42 Å, 2 Te at 2.60 Å and 4 Fe at 2.79 Å [FeSe₂Te₂ tetrahedron, angles 99 to 112°]", "Fe3": "3 Se at 2.43 Å, 1 Te at 2.60 Å and 4 Fe (2 at 2.77 and 2 at 2.79 Å) [FeSe₃Te tetrahedron, angles 103 to 112°]", "Te": "4 Fe at 2.60 Å", "Se1": "4 Fe at 2.43 Å", "Se2": "4 Fe (1 at 2.42, 2 at 2.43 and 1 at 2.44 Å)"}, "lowest_mixture_of_other_formulas": [{"formula": "FeSe", "space_group": "P4/nmm", "share_of_atoms": 0.75, "formation_energy_eV_per_atom": -0.382, "structure_is_from": "the Materials Project"}, {"formula": "FeTe", "space_group": "Cmme", "share_of_atoms": 0.25, "formation_energy_eV_per_atom": -0.103, "structure_is_from": "the Materials Project"}], "energy_above_that_mixture_meV_per_atom": 3}, "structure": {"cell": {"a": 3.939, "b": 7.865, "c": 11.463}, "sites": [["Fe", "2a", 0, 0, -0.0022], ["Fe", "2a", 0, 0, 0.5], ["Fe", "4e", 0.5, 0.2519, 0.4993], ["Te", "2b", 0.5, 0, 0.3523], ["Se", "2b", 0.5, 0, 0.8735], ["Se", "4d", 0, 0.2496, 0.6232]], "relaxed_in": "r²SCAN+rVV10", "before_relaxation": {"source": "a calculated one from the Materials Project", "space_group": "Amm2", "cell": {"a": 3.626, "b": 7.374, "c": 12.545}, "sites": [["Fe", "2a", 0, 0, 0], ["Fe", "2a", 0, 0, 0.4917], ["Fe", "4e", 0.5, 0.243, 0.4927], ["Te", "2b", 0.5, 0, 0.3464], ["Se", "2b", 0.5, 0, 0.878], ["Se", "4d", 0, 0.2495, 0.615]]}}, "notes_on_the_results": {"notes": ["DFT reaches this structure both by itself and after a learned potential has taken the relaxation's first steps. No distortion of lower symmetry was looked for, except any that an order of spins or orbitals brings, so the crystal may be unstable against one.", "Through its 4 Se, Fe1 shares edges with 4 Fe, and corners with 4 Fe (Fe–Se–Fe 108°). Through its 2 Te and 2 Se, Fe2 shares edges with 4 Fe, and corners with 4 Fe (Fe–Se/Te–Fe 99 to 108°). Through its 1 Te and 3 Se, Fe3 shares edges with 4 Fe, and corners with 4 Fe (Fe–Se/Te–Fe 99 to 108°).", "The strongest bonds, judged by their lengths, form layers, and the shortest contact between those is Te–Se at 3.83 Å.", "The formation energy is relative to ferromagnetic bcc Fe, trigonal Te and trigonal Se.", "In its magnetic order, a distortion strains the crystal by up to 2.8% and shifts atoms by up to 0.02 Å, which is averaged out in the structure that is given."]}, "run_times": {"relaxation_and_ground_state": ["r²SCAN+rVV10 single point, 4 runs (8 atoms): from 18 s (324 k-points, light settings) to 27 s (54 k-points, spin-polarised) on 4 vCPUs (AMD EPYC), summing to 90 s.", "r²SCAN+rVV10 single point, 69 runs (spin-polarised): from 10 s (8 atoms, 324 k-points, light settings) to 47 s (16 atoms, 144 k-points, light settings) on 16 vCPUs (AMD EPYC), summing to 24 min.", "r²SCAN+rVV10 relaxation, 52 runs: from 16 s (16 atoms, 60 k-points, spin-polarised, 2 steps) to 5.1 min (16 atoms, 256 k-points, spin-polarised, 6 steps) on 16 vCPUs (AMD EPYC), summing to 60 min.", "r²SCAN+rVV10 single point (8 atoms, 54 k-points, spin-polarised): 24 s on 4 vCPUs (AMD EPYC).", "r²SCAN+rVV10 relaxation, 3 runs (8 atoms, spin-polarised): from 35 s (224 k-points, 7 steps) to 60 s (540 k-points, 8 steps) on 16 vCPUs (AMD EPYC), summing to 2.5 min.", "r²SCAN+rVV10 single point with band energies, 3 runs (16 atoms, spin-polarised): from 18 s (45 k-points, bands at 12 k-points) to 94 s (144 k-points, bands at 111 k-points) on 16 vCPUs (AMD EPYC), summing to 2.5 min.", "r²SCAN+rVV10+SOC single point with band energies (16 atoms, 45 k-points, bands at 12 k-points): 52 s on 16 vCPUs (AMD EPYC).", "Together these used 24 vCPU-hours."]}}